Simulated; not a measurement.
{"material": "amorphous Ge₃₃Te₄₅Se₂₂", "nominal_atomic_percent": {"Ge": 33.0, "Se": 22.0, "Te": 45.0}, "how_its_cells_were_made": "A learned potential (a NEP) cooled 6 melts of about 100 atoms (starting temperature 1200 K) at 0.7 K/ps, under 0.3 GPa, and another, PET-MAD, annealed them. VASP, in r²SCAN+rVV10 without spin, then relaxed each glass's atoms and volume at 0 K. The melts were cooled under a load, which was chosen to bring six trial glasses near their measured densities. So fast a quench leaves more disorder than a real glass has, and the composition may really crystallise or unmix.", "cell": "Number 2 of 6. One cell's values scatter about the glass's.", "atoms_in_the_cell": {"Ge": 33, "Se": 22, "Te": 45}, "structure": {"method": "A learned potential's quench, last relaxed in r²SCAN+rVV10 by our DFT code.", "cubic_cell_side_angstrom": 14.841, "positions_angstrom": {"Ge": [[2.77, 0.44, 8.37], [6.4, 10.83, 14.72], [5.62, 8.16, 1.91], [4.92, 6.17, 8.05], [6.49, 2.83, 3.6], [5.24, 0.64, 3.39], [8.14, 13.73, 4.28], [2.94, 8.85, 7.49], [14.48, 14.59, 7.86], [11.89, 13.7, 5.55], [9.83, 7.16, 12.01], [10.99, 2.15, 13.51], [6.34, 9.93, 6.95], [9.33, 3.45, 12.17], [1.74, 10.81, 12.4], [9.72, 10.99, 5.95], [14.73, 13.32, 11.15], [1.09, 7.23, 10.34], [10.08, 4.25, 9.9], [14.57, 2.78, 14.02], [2.39, 9.49, 0.82], [12.29, 14.64, 11.75], [2.44, 1.44, 1.06], [0.96, 6.97, 13.67], [13.05, 10.83, 4.07], [6.55, 1.59, 6.99], [5.26, 2.27, 10.44], [5.52, 3.06, 14.44], [9.42, 10.37, 12.76], [2.41, 4.96, 14.1], [8.82, 1.35, 1.55], [1.33, 5.63, 6.88], [8.97, 10.43, 9.38]], "Se": [[7.55, 10.73, 5.0], [13.29, 11.88, 6.16], [7.38, 3.45, 1.43], [10.66, 14.67, 13.66], [13.06, 0.79, 6.22], [1.61, 3.26, 12.66], [2.85, 7.15, 5.81], [0.16, 0.86, 0.59], [13.02, 2.31, 12.19], [9.13, 5.45, 13.49], [6.99, 11.51, 8.65], [4.09, 10.56, 6.29], [1.65, 13.95, 6.72], [11.18, 8.73, 13.15], [9.84, 13.28, 6.76], [13.34, 12.97, 9.1], [2.88, 0.33, 3.14], [4.35, 8.31, 9.29], [10.95, 6.48, 10.06], [6.75, 0.66, 9.25], [10.76, 10.14, 3.99], [10.38, 9.52, 7.69]], "Te": [[6.34, 8.29, 14.19], [2.13, 11.87, 9.93], [2.15, 5.09, 9.29], [5.23, 12.19, 12.82], [11.32, 13.95, 3.02], [4.76, 5.36, 13.08], [10.4, 0.77, 9.96], [13.26, 4.85, 0.36], [6.34, 4.87, 10.12], [1.24, 3.4, 5.57], [7.22, 1.93, 12.63], [8.18, 4.25, 8.11], [13.81, 6.74, 6.94], [2.79, 12.79, 13.93], [11.46, 2.85, 1.12], [11.76, 2.76, 8.63], [7.54, 7.02, 3.34], [11.62, 6.99, 2.43], [4.12, 0.67, 14.13], [4.33, 13.7, 9.76], [13.97, 10.93, 12.18], [4.06, 2.52, 7.5], [5.27, 10.78, 2.2], [7.81, 8.71, 11.14], [10.36, 5.4, 4.33], [14.74, 8.38, 0.63], [12.8, 4.4, 5.31], [6.85, 14.22, 1.7], [0.65, 1.52, 9.47], [2.8, 3.97, 1.68], [13.75, 12.6, 2.29], [0.13, 9.1, 4.36], [5.68, 14.12, 5.59], [3.22, 7.31, 2.24], [8.85, 11.68, 0.11], [2.83, 8.13, 12.14], [8.83, 1.69, 4.28], [9.27, 8.01, 1.28], [1.63, 10.97, 2.97], [7.25, 7.5, 7.29], [0.43, 9.03, 8.48], [5.65, 4.82, 4.86], [13.99, 6.44, 11.89], [0.02, 4.39, 3.27], [10.06, 12.15, 10.99]]}}, "density": {"method": "The volume that VASP's r²SCAN+rVV10 gave after the learned potential's quench.", "known_error": "It was about 4% under the measured density in 32 chalcogenide glasses and films.", "g_per_cm3": 5.02}, "thermal_conductivity": {"method": "Calculated by the harmonic theory of Allen and Feldman, in r²SCAN+rVV10 without spin, by our plane-wave PAW DFT code. That relaxed the cell's atoms again at its volume, to 0.003 eV/Å, and found its force constants by perturbation theory, at 300 eV and Γ. They were interpolated to 4×4×4 wavevectors. The long-ranged forces of the Born charges are left out in this cell, where the filled and empty levels at that k-point, which may be a defect's, lie within 0.5 eV, and the levels there are smeared by 0.05 eV. A mode's diffusivity sums its couplings to the others by the heat flux, and we gave that sum's delta function a Gaussian's standard deviation of 0.33 meV, which is four spacings of the lower half of the modes. The modes have Bose–Einstein statistics, and the structure is frozen at every temperature. Anharmonicity, the long free paths of sound waves, any electrons' heat and a film's interfaces are left out.", "known_error": "It usually reads low, and it failed its check on changes. For about 35 chalcogenide glasses and films at room temperature, it gave a median of about 0.75 of the measured value, and 0.6 to 1.15 for eight in ten. Most bulk selenides read about 0.7, as did Ge₂Sb₂Te₅, the best-measured film, while one laboratory's films and two Te-rich glasses mostly read high. It followed the changes among bulk Ge–Ga–Se glasses, but among like tellurides it did worse than assuming none. Other temperatures are unchecked, and many such glasses soften or crystallise below 600 K.", "at_300_k_w_per_m_k": 0.128, "along_x_y_and_z_at_300_k_w_per_m_k": [0.141, 0.129, 0.115], "by_temperature_w_per_m_k": {"100 K": 0.12, "150 K": 0.125, "200 K": 0.127, "250 K": 0.128, "300 K": 0.128, "400 K": 0.129, "500 K": 0.129, "600 K": 0.129}}, "run_times": ["r²SCAN+rVV10 relaxation, perturbation theory and Allen–Feldman sums in our DFT code (100 atoms): 2,906 s on 16 vCPUs (AMD EPYC)."]}